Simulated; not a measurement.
{"formula": "Ba3LuRu2O9", "space_group": "P6_3/mmc", "property": "band gap and magnetic moments under pressure", "method": {"name": "r²SCAN, from cells of slightly less and more volume with the shape and atoms relaxed, at 0 K", "program": "dft", "known_error": "In our tests of r²SCAN on nine mostly stiff crystals without moments, the gap's dE/d ln V was on average 1.0 eV from the measured one and its dE/dP 7 meV per GPa, though a soft crystal's error per GPa can be many times that, and those tests say nothing of a magnet's slopes."}, "notes": ["The remaining notes are on the crystal's structure and ground state.", "r²SCAN can choose the wrong magnetic order, or give one to a crystal that really has none."], "caution": "Some of these results are doubtful; see the notes after them.", "values": {"gap_slope_with_pressure_meV_per_GPa": 15.3, "gap_slope_with_log_volume_eV": -2.06, "least_direct_gap_slope_with_log_volume_eV": null, "log_moment_slope_with_log_volume": 0.16, "hydrostatic_bulk_modulus_GPa": 134}, "structure": {"cell": {"a": 5.881, "c": 14.334}, "sites": [["Ba", "2b", 0, 0, 0.25], ["Ba", "4f", "1/3", "2/3", 0.0959], ["Lu", "2a", 0, 0, 0], ["Ru", "4f", "1/3", "2/3", 0.6608], ["O", "6h", 0.5111, 0.0222, 0.25], ["O", "12k", 0.1742, 0.3484, 0.587]], "relaxed_in": "r²SCAN", "starting_structure": "a calculated one from the Materials Project"}, "ground_state": {"method": "r²SCAN", "program": "dft", "energy_above_hull_meV_per_atom": 0, "band_gap_eV": 0.65, "magnetic_order": "antiferromagnetic"}, "notes_on_the_results": {"notes": ["With 2% less and more volume (steps of 0.02 in ln V), and the shape and atoms relaxed, in the same magnetic order, the pressure changes by +2.81 and −2.56 GPa, which is a bulk modulus of 134 GPa. Each 1% of volume changes a by 0.35% and c by 0.29%.", "The r²SCAN gap changes by +42 meV when squeezed and by −40 meV when stretched, so dE/d ln V is −2.06 eV and dE/dP is 15.3 meV per GPa.", "The least direct gap changes by −1 meV when squeezed and by −43 meV when stretched. Those make no single slope. The squeezed side alone gives a dE/d ln V of 0.04 eV and the stretched side −2.14, and neither counts as a result.", "The integral of the spin density's size, which is 0.33 μB per atom, changes by −0.33% when squeezed and by +0.31% when stretched, so d ln m/d ln V is 0.16.", "The remaining notes are on the crystal's structure and ground state.", "Without a U, the gap in r²SCAN of a compound with moments on an open d shell can be several times too narrow.", "The ground state leaves out spin–orbit coupling, which is strong on Ru, and can change or remove the moments, and with them the order and any gap."]}, "run_times": {"this_property": ["r²SCAN relaxation in a fixed cell, 5 runs (30 atoms, 147 k-points, spin-polarised): from 41 s (1 step) to 74 s (5 steps) on 16 vCPUs (AMD EPYC), summing to 5.0 min.", "r²SCAN single point with band energies, 3 runs (30 atoms, 147 k-points, bands at 23 k-points, spin-polarised): 34 to 50 s each on 16 vCPUs, summing to 2.0 min.", "Together these used 1.9 vCPU-hours."]}}